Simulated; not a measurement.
{"formula": "Ca2TiSnSi2O10", "space_group": "P-1", "property": "point defect", "of": {"defect": "Ca vacancy"}, "method": {"name": "r²SCAN supercell at one k-point, searched from several starting structures in PBEsol, corrected for its size, and set against HSE06's band edges", "program": "VASP 6.6.1, with our DFT code for the band edges and the permittivity, and pydefect 0.10.1 for the correction", "known_error": "This sort of defect wasn't checked systematically, but donors' levels deeper than 0.1 eV were 0.4 eV from measured ones on average, and anion vacancies' 0.6 eV, and localised holes were up to 0.8 eV too deep; formation energies were 0.5 eV off for Schottky and Frenkel pairs, nearly all in halides, and a like calculation of neutral oxygen vacancies was 0.8 eV off."}, "notes": ["Charges from +4 to −2 were calculated, in a supercell of 80 atoms whose images lie 10.1 Å apart. There, at one mean-value k-point, away from Γ, VASP relaxed 46 defect structures with PBEsol, and then, with r²SCAN, the best at each charge that the defect held. A relaxation stops, often at its first step in the second functional, once it is predicted to gain under 4 meV more in the first or 8 meV in the second, and that gain is counted. One that runs out of steps may have up to 50 meV left. The size correction (after Kumagai and Oba) uses a static permittivity of 11 to 21 by axis.", "The remaining notes are on the crystal's structure and ground state.", "In a wide-gap oxide of Ti, V, Nb, Ta, Mo or W, the gap in r²SCAN is typically 0 to 15% below the measured edge of absorption, by our tests."], "caution": "Some of these results are doubtful; see the notes after them.", "structure": {"cell": {"a": 5.462, "b": 5.534, "c": 7.132, "alpha": 104.47, "beta": 103.35, "gamma": 106.02}, "sites": [["Ca", "2i", 0.3334, 0.6666, 0.2245], ["Ti", "1a", 0, 0, 0], ["Sn", "1b", 0, 0, 0.5], ["Si", "2i", 0.3211, 0.6837, 0.7513], ["O", "2i", 0.0799, 0.9243, 0.2405], ["O", "2i", 0.1001, 0.6843, 0.8735], ["O", "2i", 0.2682, 0.3871, 0.5994], ["O", "2i", 0.3222, 0.8879, 0.6206], ["O", "2i", 0.386, 0.2418, 0.0783]], "relaxed_in": "r²SCAN", "starting_structure": "a calculated one from the Materials Project"}, "values": {"host_band_gap_eV": 5.05, "stable_charges": null, "transition_levels": [{"charges": "+3/+2", "above_valence_band_eV": null, "below_conduction_band_eV": null}, {"charges": "+2/+1", "above_valence_band_eV": null, "below_conduction_band_eV": null}, {"charges": "+1/0", "above_valence_band_eV": null, "below_conduction_band_eV": null}, {"charges": "0/-1", "above_valence_band_eV": null, "below_conduction_band_eV": null}, {"charges": "-1/-2", "above_valence_band_eV": 1.83, "below_conduction_band_eV": 3.21, "kind": "hole localised at the defect"}], "formation_energy_with_fermi_level_at_valence_band_top_eV": {"+4": null, "+3": null, "+2": null, "+1": 3.38, "0": null, "-1": 5.09, "-2": 6.92}, "formation_energy_with_fermi_level_in_mid_gap_eV": 1.88, "growth_for_these_energies": {"favours_the_defect": "most", "chemical_potentials_from_elements_at_0_K_eV": {"Ca": -6.24}, "in_equilibrium_with": ["O₂ gas at 1000 K and 1 bar", "solid CaSnSiO₅ from the Materials Project", "solid SiO₂ from the Materials Project", "solid SnO₂ from the Materials Project"]}, "opposite_growth": {"chemical_potentials_from_elements_at_0_K_eV": {"Ca": -4.23}, "in_equilibrium_with": ["elemental Sn", "solid CaSnSiO₅ from the Materials Project", "solid CaTiSiO₅ from the Materials Project", "solid CaTiO₃ from the Materials Project", "solid Ca₃SnSi₂O₉ from the Materials Project"], "adds_to_formation_energy_eV": 2.02}, "unpaired_electrons": {"+3": 1, "+2": 0, "+1": 1, "0": 0, "-1": 1, "-2": 0}, "capture_of_a_carrier": {"charge_before": -1, "captures": "electron", "zero_phonon_line_eV": 3.21, "relaxation_energy_eV": 1.56, "mean_phonon_energy_meV": 64, "huang_rhys_factor": 24.3, "classical_barrier_to_nonradiative_capture_eV": 0.44, "emission_peak_if_radiative_eV": 1.65, "emission_width_at_300_K_eV": 0.81}}, "ground_state": {"method": "r²SCAN", "program": "our DFT code", "energy_above_hull_meV_per_atom": 1, "magnetic_order": "none"}, "notes_on_the_results": {"notes": ["Aligned by the mean electrostatic potential, HSE06's valence-band top lies 0.78 eV below r²SCAN's, and its conduction-band bottom 0.61 eV above r²SCAN's, whose gap is 3.66 eV with the supercell's settings. These values leave out spin–orbit coupling, which hardly changes the ground state's gap. Unless it is said below, a deep level stays put while those edges move, so its depth changes by that edge's shift.", "The charges' crossing (+1/−2) lies 1.18 eV above the valence-band top. At the level (−1/−2) the hole is localised on a single O (one with 1 Sn and 1 Ti neighbours). Its energy is taken from the orbital that it empties, in the distorted cell with that orbital filled, since r²SCAN would spread it out, and moves with the valence-band top from r²SCAN to HSE06.", "At a charge of −2, its 6 nearest O (at first 2.25 to 2.57 Å away) move about 0.15 Å outwards. At a charge of +1, with one unpaired electron and 86% of the atoms' spin on two O, its 6 nearest O (at first 2.25 to 2.57 Å away) move by up to 0.2 Å outwards and 0.3 Å inwards, and two O have formed a bond of 1.35 Å. At a charge of +3, with one unpaired electron and 84% of the atoms' spin on two O, one O atom nearby moves 2.7 Å, into the empty site, and then has 1 O at 1.20 Å, while one other O atom moves 2.0 Å towards the site. At a charge of −1 the defect has the localised hole. 78% of its orbital is on one O, with 8% on another O nearby. The first O's bond to Ti, of 1.78 Å, lengthens by 0.24 Å, and its bond to Sn, of 1.96 Å, lengthens by 0.05 Å. The angle between those two bonds closes from 143° to 135°. Farther out, one Ca at 5.63 Å moves most, by 0.37 Å outwards.", "At a charge of +2 it or the atoms near it can rearrange, but the best such structure that was found misses being stable by 0.10 eV where it comes nearest: one O atom nearby moves 2.4 Å, into the empty site, and then has 1 O at 1.35 Å.", "These energies put the crystal 1 meV per atom above its competing phases of other formulas, which is within the functional's error, so it is taken as level with them, which narrows the chemical potentials' range or fixes them.", "At a charge of −1 the defect can capture an electron from the conduction-band bottom, which frees 3.21 eV. The atoms then move, by 3.7 amu^½ Å in mass-weighted distance, and give 1.56 eV to phonons, so the emission peaks at 1.65 eV. Of that relaxation, 0.41 eV is the correction for the cell's size, mostly for the ions' polarisation beyond it. The motion and its forces are only those within the cell. By the forces that set off that motion, the phonons' mean energy is 64 meV, and so the Huang–Rhys factor is 24. That makes the band 0.75 eV wide at half its height in the cold, and 0.81 eV at 300 K. The two states' parabolas cross 0.44 eV up, which is the classical barrier to capture without light. Any error in HSE06's gap passes into these energies. Stiff modes rule the phonons' mean energy, so the Huang–Rhys factor is a lower bound. The electron is taken from its band's edge, though by this method it first traps itself in this crystal, by 0.92 eV, which would lower the zero-phonon line by as much. In our tests in GaN, this method's emission peaks were 0.15 to 0.9 eV too low.", "At a charge of +2 at least one starting structure didn't settle, or rearranged the whole cell, and is left out. At a charge of 0 or above, the vacancy's holes can bond the anions around it in many ways. So further starting structures brought those anions together, or moved one towards the empty site. The most promising new structures, if any, were also relaxed in r²SCAN, and count where it finds them clearly lower. A still lower one isn't ruled out.", "Where this defect's charge is +4, +3 or +2, an atom has left its site, or a carrier lies some way off, so the defect has no clear centre. The size correction's point charge is then put at whichever of several places, among the defect's parts, makes the correction largest. One point charge describes so extended a defect only roughly, so those energies and their levels are less sure.", "The closed shell at a charge of +2 came out unstable beside a stable open one, from whose structure it wasn't started. So a lower form or spin of it may have been missed, and its energy and levels aren't settled. The closed shell at a charge of 0 came out unstable beside a stable open one, from whose structure it wasn't started. So a lower form or spin of it may have been missed, and its energy and levels aren't settled. By this method a hole also traps itself in the perfect crystal, by 1.06 eV, so no more than the rest of its depth binds it to the defect.", "These numbers aren't settled, and are only for information. With the Fermi level at the valence-band top, the formation energy came out at 3.15 eV at a charge of +2 and 4.50 eV at 0.", "O₂ is taken as no richer than at 1000 K and 1 bar, and all else is at 0 K. With the Fermi level less than 1.58 eV below the conduction-band bottom its energy is below zero, so it would form until it had pushed the Fermi level back.", "At a charge of +4, where it isn't stable, the last carriers may be the band's own, which only so small a cell holds near the defect. Its structure at a charge of 0 isn't described here, and may differ by bonds that are broken or made. Only the nearest neighbours are listed, so longer bonds may be left out. In such a compound of Ti, HSE06's gap may be too wide as well as too narrow, and the levels' depths err with it. The edges' error also passes into the formation energies of charged states, and of those with a shallow or localised carrier.", "Separate calculations, on this crystal or similar ones, suggest that, at a charge of +4, the vacancy may have a lower structure than this search found, in which an atom of another element has left its own site for the empty one. So the values that this is estimated to change most aren't given, and others may be off by some tenths of an eV. The other values and notes are for the structures that were found, which may persist behind a barrier that wasn't calculated.", "At one or more charges, the potentials at the distant atoms, on which the correction for the supercell's size is aligned, disagree among themselves. So that correction is unusually uncertain there, and the values that it's likeliest to spoil aren't given."]}, "run_times": {"this_property": ["Our DFT code, r²SCAN single point (16 atoms, 60 k-points): 14 s on 4 vCPUs (Intel Xeon).", "Our DFT code, HSE06 single point with band energies (16 atoms, 36 k-points, bands at 6 k-points): 74 s on 16 vCPUs (AMD EPYC).", "Our DFT code, r²SCAN single point with band energies (16 atoms, 120 k-points, bands at 4 k-points): 10 s on 16 vCPUs (AMD EPYC).", "Our DFT code, r²SCAN DFPT Γ-point phonons, permittivity and Born charges with their ground state (16 atoms, 60 k-points, further k-points of its own for the field's response): 32 s on 16 vCPUs (AMD EPYC).", "pydefect, finite-size charge corrections, 47 runs: 2 to 5 s each on 4 vCPUs, summing to 2.2 min.", "Its runs, timed or not, include those on the perfect crystal, and any on an element, but not those behind its hull of competing phases."]}}